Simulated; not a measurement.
{"formula": "Ba3SrY8Cu4O20", "space_group": "Pm", "property": "relaxed structure and formation energy", "method": {"name": "r²SCAN+U (U = 3 eV on Cu)", "program": "dft", "known_error": "On oxides, oxysalts and halides of mono- and divalent Cu in our tests, each left out of the fit of its elements' energies, it missed measured formation enthalpies by 0.02 eV per atom on average. Its competing phases and elements may have used any of our builds. Put on one zero, their energies agreed within 0.13 meV per atom in nine of ten, but about one magnetic run in fifty ended in another state."}, "notes": ["A learned potential took the relaxation's first steps, and DFT finished it. No distortion of lower symmetry was looked for, except any that an order of spins or orbitals brings, so the crystal may be unstable against one.", "The hull is built from a list of measured and predicted phases of these elements, in the same method. Most of those were relaxed by a learned potential and then loosely by DFT, which in a few left the potential's cell as it was.", "The energies of the metals with a U, and of O₂, F₂ and Cl₂, each have a shift that is fitted to measured formation enthalpies.", "A label such as Ba1 counts that element's sites, in the structure's order.", "Our list of phases has no other structure of this formula, so none was compared.", "The relaxed crystal is itself among the listed phases, one from the Materials Project.", "In our tests on ten oxides and oxychlorides of divalent Cu, the gap in r²SCAN with a U missed measured ones by 0.4 eV on average, and was from 1.0 too narrow to 0.4 too wide.", "r²SCAN+U can choose the wrong magnetic order, or give one to a crystal that really has none."], "caution": "Some of these results are doubtful; see the notes after them.", "values": {"formation_energy_eV_per_atom": -3.062, "energy_above_hull_meV_per_atom": 9, "band_gap_eV": 2.0, "gap_is_direct": false, "least_direct_gap_eV": 2.14, "density_g_per_cm3": 6.06, "volume_Å3_per_atom": 13.59, "magnetic_order": "ferrimagnetic", "kind_of_order_is_decided_in_this_method": true, "net_moment_μB_per_formula_unit": 0.0, "dimensions_of_bonding": 3, "is_polar": true, "nearest_neighbours_Å": {"Cu–O": 1.97, "Y–O": 2.27, "Sr–O": 2.52, "Ba–O": 2.56}, "neighbours": {"Ba1": "11 O at 2.56 to 3.24 Å and 1 Cu at 3.24 Å", "Ba2 and Ba3": "11 O at 2.60 to 3.25 Å", "Sr": "11 O (1 at 2.52 and 10 at 2.83 to 3.32 Å) and 2 Cu at 3.20 and 3.32 Å", "Y1, Y4, Y5, Y6 and Y8": "7 O at 2.27 to 2.38 Å and 1 Cu at 2.81 to 2.98 Å", "Y2, Y3 and Y7": "7 O at 2.29 to 2.35 Å", "Cu1, Cu2 and Cu4": "5 O at 1.97 to 2.23 Å and 2 Y at 2.81 to 2.98 Å [CuO₅ square pyramid]", "Cu3": "5 O (2 at 1.98, 2 at 2.00 and 1 at 2.25 Å) and 2 Y at 2.84 and 2.96 Å [CuO₅ square pyramid]", "O1 and O4": "1 Cu at 2.23 to 2.25 Å, 2 Y at 2.28 to 2.30 Å and 3 Ba at 2.60 to 2.83 Å", "O2": "1 Cu at 2.22 Å, 2 Y at 2.27 and 2.29 Å, 1 Ba at 2.56 Å and 2 Sr at 2.83 Å", "O3": "1 Cu at 2.22 Å, 2 Y at 2.29 and 2.35 Å, 1 Sr at 2.52 Å and 2 Ba at 2.83 Å", "O5, O7 and O10": "1 Cu at 1.97 to 2.01 Å, 3 Y at 2.28 to 2.38 Å, 1 Ba at 2.98 to 3.24 Å and 1 Sr at 2.98 to 3.32 Å", "O6, O8, O11 and O12": "1 Cu at 1.98 to 2.01 Å, 3 Y at 2.29 to 2.38 Å and 2 Ba at 2.95 to 3.25 Å", "O9": "1 Cu at 2.00 Å, 3 Y (2 at 2.35 and 1 at 2.36 Å), 1 Sr at 2.86 Å and 1 Ba at 3.05 Å"}, "shortest_distances_of_other_pairs_Å": {"Y–Y": 3.27, "Ba–Y": 3.54, "Sr–Y": 3.6, "Ba–Sr": 3.76, "Ba–Ba": 3.78}, "lowest_mixture_of_other_formulas": [{"formula": "BaY2CuO5", "space_group": "Pnma", "share_of_atoms": 0.75, "formation_energy_eV_per_atom": -3.066, "structure_is_from": "the Materials Project"}, {"formula": "Y2O3", "space_group": "Ia-3", "share_of_atoms": 0.139, "formation_energy_eV_per_atom": -3.96, "structure_is_from": "the Materials Project"}, {"formula": "SrCuO2", "space_group": "Cmcm", "share_of_atoms": 0.111, "formation_energy_eV_per_atom": -1.993, "structure_is_from": "the Materials Project"}], "energy_above_that_mixture_meV_per_atom": 9}, "structure": {"cell": {"a": 7.141, "b": 5.65, "c": 12.126, "beta": 90.07}, "sites": [["Ba", "1a", 0, 0, 0], ["Ba", "1a", 0.3627, 0, 0.5012], ["Ba", "1b", 0.5006, 0.5, 0.3112], ["Sr", "1b", 0.852, 0.5, 0.8141], ["Y", "1a", 0.5365, 0, 0.832], ["Y", "1a", 0.5468, 0, 0.1172], ["Y", "1a", 0.8168, 0, 0.6195], ["Y", "1a", 0.8274, 0, 0.3322], ["Y", "1b", 0.0341, 0.5, 0.4807], ["Y", "1b", 0.046, 0.5, 0.1929], ["Y", "1b", 0.3143, 0.5, 0.6953], ["Y", "1b", 0.3258, 0.5, 0.9788], ["Cu", "1a", 0.1452, 0, 0.7471], ["Cu", "1a", 0.2163, 0, 0.2453], ["Cu", "1b", 0.6477, 0.5, 0.5681], ["Cu", "1b", 0.717, 0.5, 0.0652], ["O", "1a", 0.5118, 0, 0.3056], ["O", "1a", 0.8521, 0, 0.8075], ["O", "1b", 0.0078, 0.5, 1.0003], ["O", "1b", 0.3498, 0.5, 0.5071], ["O", "2c", 0.0738, 0.2472, 0.6355], ["O", "2c", 0.0958, 0.2435, 0.3382], ["O", "2c", 0.268, 0.2422, 0.8385], ["O", "2c", 0.2858, 0.2458, 0.1327], ["O", "2c", 0.5807, 0.2578, 0.6814], ["O", "2c", 0.5972, 0.2581, 0.9724], ["O", "2c", 0.7658, 0.2567, 0.4739], ["O", "2c", 0.7866, 0.2546, 0.178]], "relaxed_in": "r²SCAN+U (U = 3 eV on Cu)", "before_relaxation": {"source": "a calculated one from the Materials Project", "space_group": "Pm", "cell": {"a": 7.236, "b": 5.696, "c": 12.221, "beta": 90.11}, "sites": [["Ba", "1a", 0, 0, 0], ["Ba", "1a", 0.3623, 0, 0.5012], ["Ba", "1b", 0.5012, 0.5, 0.3111], ["Sr", "1b", 0.8571, 0.5, 0.8143], ["Y", "1a", 0.5372, 0, 0.8319], ["Y", "1a", 0.5446, 0, 0.1182], ["Y", "1a", 0.8192, 0, 0.6204], ["Y", "1a", 0.8275, 0, 0.3322], ["Y", "1b", 0.0346, 0.5, 0.4807], ["Y", "1b", 0.044, 0.5, 0.192], ["Y", "1b", 0.3175, 0.5, 0.6943], ["Y", "1b", 0.326, 0.5, 0.9787], ["Cu", "1a", 0.1495, 0, 0.7458], ["Cu", "1a", 0.2129, 0, 0.2445], ["Cu", "1b", 0.6524, 0.5, 0.5691], ["Cu", "1b", 0.7133, 0.5, 0.0659], ["O", "1a", 0.5143, 0, 0.3059], ["O", "1a", 0.8502, 0, 0.8077], ["O", "1b", 0.0095, 0.5, 0.999], ["O", "1b", 0.3474, 0.5, 0.5067], ["O", "2c", 0.0748, 0.2478, 0.6357], ["O", "2c", 0.0941, 0.2439, 0.338], ["O", "2c", 0.2698, 0.2427, 0.8382], ["O", "2c", 0.285, 0.2466, 0.1329], ["O", "2c", 0.5815, 0.2572, 0.6809], ["O", "2c", 0.595, 0.2574, 0.9727], ["O", "2c", 0.7682, 0.2564, 0.474], ["O", "2c", 0.7862, 0.2543, 0.1778]]}}, "notes_on_the_results": {"notes": ["Through its 11 O, Ba1 shares faces with 2 Sr, 6 Y and 3 Cu, edges with 3 Y and 1 Cu, and corners with 6 Ba and 5 Y. Through its 11 O, Ba2 shares faces with 2 Ba, 6 Y and 3 Cu, edges with 3 Y and 1 Cu, and corners with 2 Ba, 4 Sr and 5 Y. Through its 11 O, Ba3 shares faces with 2 Ba, 6 Y and 3 Cu, edges with 3 Y and 1 Cu, and corners with 6 Ba and 5 Y. Through its 11 O, Sr shares faces with 2 Ba, 6 Y and 3 Cu, edges with 3 Y and 1 Cu, and corners with 4 Ba, 2 Sr and 5 Y. Through its 7 O, each Y shares faces with 1 to 3 Ba, 0 to 2 Sr, 1 Y and 0 to 1 Cu, edges with 0 to 2 Ba, 0 to 1 Sr, 3 to 5 Y and 1 to 2 Cu, and corners with 0 to 3 Ba, 0 to 2 Sr, 0 to 4 Y and 0 to 5 Cu. Through its 5 O, each Cu shares faces with 1 to 3 Ba, 0 to 2 Sr and 1 Y, edges with 0 to 1 Ba, 0 to 1 Sr and 3 Y, and corners with 5 Y.", "The formation energy is relative to bcc Ba, fcc Sr (ferromagnetic in r²SCAN, unlike the real metal; the moments lower that metal by about 8 meV per Sr atom), hcp Y (ferromagnetic in r²SCAN, unlike the real metal; the moments lower that metal by about 40 meV per Y atom), Cu's fitted energy and O₂'s fitted energy.", "Its opposed Cu moments are equal, as in an antiferromagnet, and it counts as ferrimagnetic only because no symmetry relates their sites.", "Occupations of the d shells' natural orbitals, out of 1 for each spin, with U = 3 eV on Cu: Cu1, majority 1.00 × 2, 0.99 × 2, 0.98 and minority 1.00 × 2, 0.99, 0.97, 0.39; Cu2, majority 1.00 × 2, 0.99 × 2, 0.98 and minority 1.00 × 2, 0.99, 0.98, 0.40; Cu3, majority 1.00 × 2, 0.99 × 2, 0.98 and minority 1.00 × 2, 0.99, 0.98, 0.40; Cu4, majority 1.00 × 2, 0.99 × 2, 0.98 and minority 1.00 × 2, 0.99, 0.98, 0.39.", "The electrons with a U may settle in several states, and this is the lowest that a search found in this cell.", "The band gap is indirect, from the zone-boundary point k = (0, 0, 0.5) to the zone-boundary point k = (0.5, 0.5, −0.5). Both edges of the gap belong to the spin of the positive moments. The least direct gap within one spin lies at the zone-boundary point k = (0, 0.5, 0.5). Here k is in the reciprocal axes of the conventional cell."]}, "run_times": {"relaxation_and_ground_state": ["The learned potential PET-MAD, first guess at the structure, which DFT may not use (36 atoms): 20 s on 4 vCPUs (AMD EPYC).", "r²SCAN+U single point, 17 runs: from 39 s (36 atoms, 18 k-points, light settings) to 4.1 min (72 atoms, 12 k-points, spin-polarised, light settings) on 4 vCPUs, summing to 37 min.", "r²SCAN+U single point, 24 runs (spin-polarised): from 13 s (36 atoms, 18 k-points, light settings) to 96 s (36 atoms, 80 k-points) on 16 vCPUs, summing to 14 min.", "r²SCAN+U single point, 6 runs (72 atoms, spin-polarised): from 4 s (8 k-points, light settings) to 7 s (40 k-points) on one H100 GPU, summing to 30 s.", "r²SCAN+U search for the lowest filling of the orbitals, 2 runs (36 atoms, 6 k-points, spin-polarised, light settings): 34 s to 3.5 min each on 4 vCPUs.", "r²SCAN+U relaxation (36 atoms, 24 k-points, spin-polarised, 6 steps): 4.2 min on 4 vCPUs (Intel Xeon 6975P-C).", "r²SCAN+U single point with band energies, 3 runs (36 atoms, 80 k-points, spin-polarised): from 3.0 min (bands at 61 k-points) to 3.3 min (bands at 72 k-points) on 16 vCPUs, summing to 9.3 min.", "Together these used 9.4 vCPU-hours and 30 s of an H100."]}}